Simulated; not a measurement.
{"formula": "BaCu6Ge2S8", "space_group": "Pbcm", "property": "point defect", "of": {"defect": "Ba on Cu's site", "site": ["Cu", "8e", 0.4424, 0.5926, 0.5469]}, "method": {"name": "r²SCAN supercell at one k-point, searched from several starting structures in PBEsol, corrected for its size, and set against HSE06's band edges", "program": "VASP 6.6.1, with our DFT code for the band edges and the permittivity, and pydefect 0.10.1 for the correction"}, "notes": ["This Ba has its usual valence at a charge of +1, so at −1 the last electrons may be trapped on the host's atoms beside it. Only the nearest neighbours are listed, so longer bonds may be left out.", "The remaining notes are on the crystal's structure and ground state.", "r²SCAN puts Cu's and Ag's filled d levels too high, so such a compound's gap is typically 0.6 to 1.1 eV too narrow, and can close."], "caution": "Some of these results are doubtful; see the notes after them.", "values": {"host_band_gap_eV": 2.09, "stable_charges": [1, -1], "transition_levels": [{"charges": "+1/-1", "above_valence_band_eV": 1.63, "below_conduction_band_eV": 0.46}], "formation_energy_with_fermi_level_at_valence_band_top_eV": {"+1": 0.56, "0": 2.3, "-1": 3.82}, "formation_energy_with_fermi_level_in_mid_gap_eV": 1.6, "growth_for_these_energies": {"favours_the_defect": "most", "chemical_potentials_from_elements_at_0_K_eV": {"Ba": -4.32, "Cu": 0.0}, "in_equilibrium_with": ["the phases into which the crystal would decompose, in its place", "solid Cu₃GeS₄ from Alexandria", "solid BaCu₂GeS₄ from the Materials Project"]}}, "structure": {"cell": {"a": 6.109, "b": 11.979, "c": 17.485}, "sites": [["Ba", "4d", 0.0693, 0.2281, 0.25], ["Cu", "8e", 0.0517, 0.0042, 0.6285], ["Cu", "8e", 0.4424, 0.5926, 0.5469], ["Cu", "8e", 0.4924, 0.2059, 0.1247], ["Ge", "4c", 0.0082, 0.25, 0], ["Ge", "4d", 0.4566, 0.9573, 0.25], ["S", "4d", 0.1903, 0.4962, 0.25], ["S", "4d", 0.4219, 0.7716, 0.25], ["S", "8e", 0.2251, 0.63, 0.0556], ["S", "8e", 0.2285, 0.1656, 0.584], ["S", "8e", 0.3128, 0.0269, 0.1404]], "relaxed_in": "r²SCAN", "starting_structure": "a calculated one from the Materials Project"}, "ground_state": {"method": "r²SCAN", "program": "our DFT code", "energy_above_hull_meV_per_atom": 24, "magnetic_order": "none"}, "notes_on_the_results": {"notes": ["Charges from +1 to −1 were calculated, in a supercell of 136 atoms whose images lie 12.2 Å apart. There, at one mean-value k-point, away from Γ, VASP relaxed 13 defect structures with PBEsol, and then, with r²SCAN, the best at each charge that the defect held. A relaxation stops, often at its first step in the second functional, once it is predicted to gain under 4 meV more in the first or 8 meV in the second, and that gain is counted. One that runs out of steps may have up to 50 meV left. The size correction (after Kumagai and Oba) uses a static permittivity of 11.2 to 12.6 by axis. Of three sites it is on the one that is lowest at a charge of +1, by 0.93 and 1.08 eV in PBEsol. Its other charges were started only there, and on another site its levels may differ.", "Aligned by the mean electrostatic potential, HSE06's valence-band top lies 0.71 eV below r²SCAN's, and its conduction-band bottom 0.17 eV above r²SCAN's, whose gap is 1.21 eV with the supercell's settings. Unless it is said below, a deep level stays put while those edges move, so its depth changes by that edge's shift.", "The level (+1/−1) takes more than one electron at once (negative U), and there the charge 0 lies 0.12 eV higher.", "At a charge of +1, it has 6 S at 2.94 to 3.55 Å and 3 Cu at 3.04 to 3.39 Å, where Cu had 4 S at 2.27 to 3.36 Å and 3 Cu at 2.80 to 3.32 Å, and lies 0.4 Å off the site, and one S atom has moved 0.9 Å away from the defect's site. At a charge of −1, it has 6 S at 2.96 to 3.59 Å, 4 Cu at 3.05 to 3.53 Å and 1 Ge at 3.61 Å, where Cu had 5 S at 2.27 to 3.58 Å, 4 Cu at 2.80 to 3.50 Å and 1 Ge at 3.44 Å, and lies 0.3 Å off the site, and 2 S atoms have moved 0.7 to 0.9 Å off their sites.", "These energies put the crystal 24 meV per atom above its competing phases of other formulas, which is within the functional's error, so it is taken as level with them, which narrows the chemical potentials' range or fixes them.", "At a charge of −1 the defect can capture a hole from the valence-band top, which frees 1.52 eV. Its luminescence isn't settled, since with the atoms held the charge of 0 didn't stay on the defect, so these numbers are only for information. The atoms then move, by 5.3 amu^½ Å in mass-weighted distance, and give 0.46 eV to phonons, so the emission peaks at 1.06 eV. Of that relaxation, 0.03 eV is the correction for the cell's size, mostly for the ions' polarisation beyond it. The motion and its forces are only those within the cell. By the forces that set off that motion, the phonons' mean energy is 20 meV, and so the Huang–Rhys factor is 23. That makes the band 0.23 eV wide at half its height in the cold, and 0.37 eV at 300 K. The two states' parabolas cross 0.61 eV up, which is the classical barrier to capture without light. Any error in HSE06's gap passes into these energies. This capture is at the level (0/−1), 1.52 eV above the valence-band top and 0.57 eV below the conduction-band bottom. That isn't among the levels above, since the state at a charge of 0 misses being stable by 0.12 eV where it comes nearest. In that state, with one unpaired electron and 63% of the atoms' spin on one Ge and two S, it has 6 S at 2.94 to 3.59 Å and 4 Cu at 3.04 to 3.56 Å, where Cu had 4 S at 2.27 to 3.36 Å and 4 Cu at 2.80 to 3.50 Å, and lies 0.4 Å off the site, and one S atom has moved 0.9 Å away from the defect's site.", "These further numbers aren't settled. At a charge of 0 the search for a trapped electron found one that is bound by 0.40 eV, but only 22% of it lies on its leading atom. The distortion that traps the electron costs 0.54 eV, so that its light would peak at 1.15 eV."], "on_the_method": {"known_error": "This sort of defect wasn't checked systematically, but donors' levels deeper than 0.1 eV were 0.4 eV from measured ones on average, and anion vacancies' 0.6 eV; formation energies were 0.5 eV off for Schottky and Frenkel pairs, nearly all in halides, and a like calculation of neutral oxygen vacancies was 0.8 eV off."}}, "run_times": {"this_property": ["Our DFT code, r²SCAN single point (68 atoms, 8 k-points): 21 s on 16 vCPUs (AMD EPYC).", "Our DFT code, HSE06 single point with band energies (68 atoms, 4 k-points, bands at 3 k-points): 11 min on 32 vCPUs (AMD EPYC).", "Our DFT code, r²SCAN single point with band energies (68 atoms, 20 k-points, bands at 4 k-points): 33 s on 16 vCPUs (AMD EPYC).", "Our DFT code, r²SCAN DFPT Γ-point phonons, permittivity and Born charges with their ground state (68 atoms, 24 k-points, further k-points of its own for the field's response): 22 min on 16 vCPUs (AMD EPYC).", "pydefect, finite-size charge corrections, 19 runs: 2 to 7 s each on 4 vCPUs, summing to 53 s.", "Its runs, timed or not, include those on the perfect crystal, and any on an element, but not those behind its hull of competing phases."]}}